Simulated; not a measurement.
{"formula": "KLiPuCl5", "space_group": "C2/c", "property": "magnetic ground state among collinear orders", "method": {"name": "r²SCAN+rVV10", "program": "dft", "known_error": "On compounds of Ce, Yb and the actinides in our tests, it told rightly whether a magnet has a net moment or is an antiferromagnet in 29 of 41, and gave moments to 30 of 43 that have no magnetic order."}, "notes": ["The moments are spins alone, and a site's is that within a sphere whose radius is about 0.4 of its atom's shortest bond.", "The values with spin–orbit coupling rest on a further run, with no atom moved and the spins started along c. All the others leave it out. A small change in an actinide's spin doesn't show that the coupling matters little.", "A partly filled 5f shell has several states in r²SCAN, and a calculation can end in one that is up to 0.1 eV per atom above the lowest, with another gap and another ranking of the magnetic orders.", "The moments on plutonium are the spins alone, without the orbital moment, which opposes the spin and is usually as large or larger. The real moments on plutonium, and their order, may be quite different, or they may vanish. With five 5f electrons plutonium's real moment is about 1 μB at most, and with six it is zero, so a larger spin here doesn't mean a larger real moment.", "r²SCAN puts the filled 5f levels of plutonium too high and the empty ones too low, so the real gap may be much wider than r²SCAN's, as it was by 1.5 to 2 eV in our tests of three dioxides.", "With spin–orbit coupling a gap in r²SCAN+rVV10 is usually too narrow, so it needn't be nearer the real one than the gap without."], "caution": "Some of these results are doubtful; see the notes after them.", "structure": {"cell": {"a": 8.572, "b": 11.935, "c": 9.749, "beta": 111.4}, "sites": [["K", "4e", 0, 0.3624, 0.25], ["Li", "4e", 0, 0.6876, 0.25], ["Pu", "4a", 0, 0, 0], ["Cl", "4e", 0, 0.1034, 0.25], ["Cl", "8f", 0.1262, 0.199, 0.6244], ["Cl", "8f", 0.1807, 0.4302, 0.9416]], "relaxed_in": "r²SCAN+rVV10", "starting_structure": "a calculated one from the Alexandria database"}, "values": {"magnetic_order": "ferromagnetic", "kind_of_order_is_decided_in_this_method": false, "net_moment_μB_per_formula_unit": 5.0, "magnetisation_T": 0.25, "site_moments_μB": {"Pu": 4.71}, "with_spin_orbit": {"sizes_of_spin_moments_μB": {"Pu": 4.55}, "net_spin_moment_μB_per_formula_unit": 4.86}, "without_it_on_the_same_k_points": {"sizes_of_spin_moments_μB": {"Pu": 4.71}, "net_spin_moment_μB_per_formula_unit": 5.0}, "list_of_orders": [{"order": "spins opposed in none of the Pu–Pu pairs at 4.87 Å and half at 7.35 Å", "energy_meV_per_magnetic_atom": -0.3}, {"order": "spins opposed in none of the Pu–Pu pairs at 4.87 Å and all at 7.35 Å", "energy_meV_per_magnetic_atom": 0.0}, {"order": "parallel spins", "energy_meV_per_magnetic_atom": 0}, {"order": "spins opposed in half of the Pu–Pu pairs at 4.87 Å and none at 7.35 Å", "energy_meV_per_magnetic_atom": 1.8}, {"order": "spins opposed in all of the Pu–Pu pairs at 4.87 Å and all at 7.35 Å", "energy_meV_per_magnetic_atom": 3.6}]}, "ground_state": {"method": "r²SCAN+rVV10", "program": "dft", "energy_above_hull_meV_per_atom": 69}, "notes_on_the_results": {"notes": ["By their coarse meshes of k-points, the list's energies can be several meV off.", "The magnetic order is undecided, since the lowest states are too close to rank with confidence. One of them has opposed spins and no net moment, and the values are for another.", "This is the lowest state found from seven collinear starts. The list's distances and energies, per Pu, are from rougher runs with fewer k-points, on the structure relaxed from parallel spins. With the full k-points, and relaxed only where that promised a gain, the best other state lies 0.1 meV per Pu higher. The list leaves out further states, from +1.9 up."]}}